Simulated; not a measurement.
{"formula": "Y3Ag2Al7", "space_group": "R-3m", "property": "optical response and colour of a metal", "method": {"name": "r²SCAN", "program": "dft", "known_error": "In our tests on 21 metals, its reflectance near 633 nm missed the measured one by 4 percentage points in the median, but by 19 to 28 in copper, TiN and AuAl₂, and in an earlier test by 38 in VN."}, "notes": ["The spectrum is that of independent particles, without local fields or spin–orbit coupling. The free electrons' damping isn't calculated, but taken as 0.1 eV. The transitions between bands are smeared by 0.1 eV, and their lifetimes, which would smooth peaks and dips, are left out.", "A reflectance is a flat surface's at normal incidence, and the colour is that of its mirror reflection in daylight. They and ε are means over polarisations. The film is free-standing and has that mean ε, and the sunlight is AM1.5G. The sphere is far smaller than the wavelength, and a value for a range is a mean over photon energy.", "The lowest plasmon is taken as the first energy at which ε₁ rises through zero with an ε₂ under 2, or under 5 if that zero is sharp. The strongest peak of energy loss can lie far higher. Over 8 eV ε₁ often grazes zero, so the plasmon can be many eV wide, and another zero could have counted. Its energy hasn't been tested against measurement."], "structure": {"cell": {"a": 5.536, "c": 26.248}, "sites": [["Y", "3a", 0, 0, 0], ["Y", "6c", 0, 0, 0.1423], ["Ag", "6c", 0, 0, 0.3356], ["Al", "3b", 0, 0, 0.5], ["Al", "18h", 0.1631, 0.8369, 0.2501]], "relaxed_in": "r²SCAN", "starting_structure": "a calculated one from the Materials Cloud three-dimensional crystals database, as copied in the data set Massive Atomic Diversity"}, "values": {"unscreened_plasma_energy_of_free_electrons_eV": 3.66, "least_unscreened_plasma_energy_over_polarisations_eV": 3.42, "polarisation_of_plasmon_and_onset": "none, as they are those of the mean ε", "lowest_plasmon_eV": 13.91, "interband_onset_eV": null, "reflectance_percent": {"450 nm": 59, "550 nm": 58, "633 nm": 59, "650 nm": 59}, "permittivity_at_633_nm": {"ε1": 3.0, "ε2": 31}, "interband_ε2": {"0.5 eV": 46, "0.75 eV": 24, "1 eV": 24, "1.25 eV": 26, "1.5 eV": 28, "2 eV": 30, "3 eV": 17, "5 eV": 6.6}, "colour_CIELAB": {"L*": 81, "a*": 0, "b*": 0, "C*": 0}, "sunlight_absorbed_by_an_opaque_piece_percent": 42, "daylight_through_a_10_nm_film_percent": 15, "width_of_hyperbolic_range_eV": 0.0, "absorption_of_a_small_sphere_in_water_um2_per_um3": {"400 to 700 nm": 11, "700 to 1350 nm": 4.1}, "mean_interband_ε2_from_800_to_2500_nm": 27}, "ground_state": {"method": "r²SCAN", "program": "dft", "energy_above_hull_meV_per_atom": 0, "magnetic_order": "none"}, "notes_on_the_results": {"notes": ["The free electrons' plasma energy is 3.66 eV (3.8 across c and 3.4 along c). The mean ε₁ first rises through zero at 0.82 eV, but with an ε₂ of 26 that is too damped to count as a plasmon. The lowest zero that is sharp, or has little loss, is the plasmon at 13.91 eV.", "Up to 8 eV, the mean ε₂ of the transitions between bands has a local peak of 32 at 1.8 eV. It is already over 1 at 0.3 eV, the lowest energy that is looked at, so no onset is given. A clear window, in which it stays under 1 just above the plasmon, is looked for only where the plasmon lies under 5 eV.", "The absorption of a small sphere of it in water has no strong, clear peak between 0.5 and 5 eV, but rises to 71 μm² per μm³ by 5 eV. The sphere's plasmon needs ε₁ near −3.5 and a small ε₂.", "From 0.71 eV to 0.88 eV, ε₁ is negative for one polarisation and positive for another, and that is the widest of several such stretches. But to count as hyperbolic it has to be larger in size than ε₂ in both, and no such range is 0.05 eV wide. Within that stretch it comes nearest at 0.79 eV, where ε is −8.3 + 25i across c and 9.2 + 29i along c."]}, "run_times": {"this_property": ["r²SCAN single point with independent-particle optics (12 atoms, 256 k-points, 83 empty bands): 12 min on 4 vCPUs (AMD EPYC)."]}}